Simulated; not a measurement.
{"step": "BH2Cl* → BH2* + Cl*", "face": "Co(0001)", "about": "Part of a network of reactions for the thermal atomic layer deposition of Co on itself. The slab was cut from the crystal at rev-vdW-DF2's lattice (a = 2.478, c = 4.003 Å), and is 6.0 Å thick, with its lowest 50% of atoms held. It's a magnet in rev-vdW-DF2, with up to 1.7 μB on an atom, and the learned potentials that proposed its structures take no spin. In rev-vdW-DF2's tests of this slab with Cl, CO and an adatom, a finer k-mesh than the energies' moved an energy of adsorption by up to 0.02 eV (1.2%), a wider cell (where the site was the same) by 0.01 eV (0.7%), and more held layers by 0.02 eV (0.9%), where the percentages are of those energies' mean size. r²SCAN+rVV10 makes the clean slab a stronger magnet than rev-vdW-DF2 does (1.80 μB an atom against 1.67), and can stand apart on it: counted from CH₄ and H₂, it puts a C atom 0.67 eV higher, against at most 0.13 on the pure metals without spin.", "method": "Plane-wave PAW DFT in our DFT code. rev-vdW-DF2 made the structures and vibrations, from starts that learned potentials proposed, and r²SCAN+rVV10, optB88-vdW and RPBE are single points on those structures. optB88-vdW is close kin to rev-vdW-DF2, so their agreement shows little, and RPBE has no dispersion, so it binds large fragments too weakly. A star marks what is adsorbed. Each fragment is alone in its cell on a clean face, where a film that grows is crowded and rough. Energies are electronic, with no zero-point energy unless they say so. The slab is Co64, with its lowest 32 atoms held, in a cell of 0.85 nm² by 22.5 Å, with a dipole correction. Its k-mesh is 2×2 shifted for structures and 3×3 shifted for energies, which are extrapolated from a Gaussian smearing of 0.2 eV. Each energy had a search for lower electronic states. rev-vdW-DF2's also tested for a magnet, and the other methods have spin only where it found one. Wavenumbers are with the slab held still, so by the reduced mass the stretch of a bond to one of its atoms is too low, by up to about half where that atom is much the lighter. Reactants and products are each at their lowest found, and apart, from runs that aren't among those timed here. Free molecules and solids were relaxed in rev-vdW-DF2 too, in cells and meshes of their own, and each method has one cutoff for them and the slab. Atoms count as bonded within 1.22 times the sum of their covalent radii plus 0.1 Å, and hollows of different stacking aren't told apart.", "search": "The learned potential PET-MAD began 18 scans and 40 guesses with the bonds half made, and refined the lowest, which it also tried at 24 other places. Another learned potential climbed from 32 copies of the lowest tops. DFT tried 3 of the lowest paths, and a lower one may exist. Moves between sites and conformers are taken to be faster than the step. One calculator jumped between all these structures, which is the likely cause of any warning on its trajectory's energy.", "known_errors": ["Against 15 barriers of small molecules on Ru, Rh, Ir and NiAl, derived from measurements (three are those of functionals that match molecular beams, one of them RPBE), the mean absolute error was 0.41 eV (46% of the mean size) in rev-vdW-DF2, 0.50 (55%) in r²SCAN+rVV10, 0.35 (39%) in optB88-vdW and 0.16 (18%) in RPBE. On average rev-vdW-DF2 put the 7 from the gas 0.56 eV (77%) too low, the 5 splittings on the surface 0.29 eV (31%) too low and the 3 recombinations 0.28 eV (22%) too high. In rev-vdW-DF2, 29 differences between them of over 0.2 eV (0.87 on average) were 58% off, and 86% had the right sign. So rev-vdW-DF2 missed our pass mark (0.2 eV and 25%, with differences under 50% off and 85% right in sign). RPBE met it. Trends between faces are barely tested. No measured case had a halogen, a precursor or a large ligand, or was on Mo or a silicide.", "A random 162 steps were searched again on PET-MAD alone, about three times as hard and from another seed. In rev-vdW-DF2 its top was over 0.1 eV lower (about 14% of a typical barrier) in 24, and that much higher in 11. Only 10 of the lower ones were converged saddles that lead to the products, and those were at most 0.5 eV lower.", "As a test of the program alone, VASP made r²SCAN+rVV10 single points on the same structures for 1099 steps of smaller fragments without spin. Its barriers differed from our DFT code's by a mean 0.004 eV (0.6% of their mean size), and by at most 0.03."], "outcome": "The top is a saddle that was converged on DFT's forces, with a negative curvature along its mode. DFT relaxations from its two sides gave the structures before and after it. Those could stop at 0.05 eV/Å, so either may be a shelf and no true minimum.", "top_above_the_reactants_eV": {"rev-vdW-DF2": 0.24, "r²SCAN+rVV10": 0.23, "optB88-vdW": 0.23, "RPBE": 0.27, "range": "0.04 eV, 16% of their mean size (0.01 eV without RPBE)"}, "top_above_the_free_molecule_eV": {"rev-vdW-DF2": -1.78, "r²SCAN+rVV10": -1.97, "optB88-vdW": -1.64, "RPBE": -0.85, "range": "1.12 eV, 72% of their mean size (0.33 eV without RPBE)", "signs": "agree"}, "reaction_energy_eV": {"rev-vdW-DF2": -0.27, "r²SCAN+rVV10": -0.27, "optB88-vdW": -0.29, "RPBE": -0.22, "range": "0.07 eV, 27% of their mean size (0.02 eV without RPBE)", "signs": "agree"}, "rates": {"about": "By transition-state theory, at kT/h over the highest in free energy of the top and the two sides, with no tunnelling, diffusion or count of equivalent paths. Where two fragments meet, a constant is per site, and is to be multiplied by both coverages. The adsorbate's atoms vibrate harmonically on a rigid slab, with imaginary modes and those under 50 cm⁻¹ raised to that, which understates the entropy of what is loosely bound.", "°C": [200, 300, 400], "forward": {"rev-vdW-DF2_zero_point_change_to_the_top_eV": -0.02, "rev-vdW-DF2_prefactor_over_the_top_at_300_°C_per_s": "6.8e+12", "log10_rate_constant_per_s": {"rev-vdW-DF2": [10.4, 10.9, 11.2], "r²SCAN+rVV10": [10.6, 11.1, 11.4], "optB88-vdW": [10.6, 11.0, 11.4], "RPBE": [10.1, 10.6, 11.0], "range": [0.5, 0.5, 0.4], "range_without_RPBE": [0.2, 0.2, 0.2]}}, "backward": {"rev-vdW-DF2_zero_point_change_to_the_top_eV": 0.02, "rev-vdW-DF2_prefactor_over_the_top_at_300_°C_per_s": "3.2e+12", "log10_rate_constant_per_s": {"rev-vdW-DF2": [6.8, 7.8, 8.5], "r²SCAN+rVV10": [7.0, 8.0, 8.6], "optB88-vdW": [6.8, 7.8, 8.5], "RPBE": [7.0, 8.0, 8.6], "range": [0.2, 0.2, 0.1], "range_without_RPBE": [0.2, 0.2, 0.1]}}, "from_the_gas": {"about": "Of an ideal gas that is trapped at every collision, and then either leaves or takes this step, on 15 sites a nm².", "collisions_per_site_and_s_at_10_Pa": [12000.0, 11000.0, 9700.0], "log10_chance_per_collision": {"rev-vdW-DF2": [0.0, 0.0, 0.0], "r²SCAN+rVV10": [0.0, 0.0, 0.0], "optB88-vdW": [0.0, 0.0, 0.0], "RPBE": [0.0, 0.0, 0.0], "range": [0.0, 0.0, 0.0], "range_without_RPBE": [0.0, 0.0, 0.0]}}}, "in_rev-vdW-DF2": {"apart": {"BH2Cl*": "B to 3 Co; H to 1 Co (×2); Cl to 1 Co", "BH2*": "B to 3 Co; H to 1 Co", "Cl*": "Cl to 3 Co"}, "along_the_path": {"before": {"eV_against_the_top_on_the_structures_mesh": -0.24, "parting_B1–Cl4_Å": 1.86, "bonded": "B to 3 Co; H to 1 Co (×2); Cl to 1 Co"}, "top": {"eV_against_the_top_on_the_structures_mesh": 0.0, "parting_B1–Cl4_Å": 2.08, "bonded": "B to 3 Co; H to 1 Co; Cl to 2 Co"}, "after": {"eV_against_the_top_on_the_structures_mesh": -0.47, "parting_B1–Cl4_Å": 3.81, "bonded": "B to 3 Co; H to 1 Co; Cl to 3 Co"}}, "at_the_top": {"bonds_to_the_slab_Å": {"B1–Co(s)": [2.01, 2.17, 2.2], "H3–Co(s)": [1.67], "Cl4–Co(s)": [2.33, 2.58]}, "own_bonds_Å": {"B1–H2": 1.21, "B1–H3": 1.3, "B1–Cl4": 2.08}, "bader_charge_e": -0.53, "bader_charges_e": {"B1": 0.96, "H2": -0.54, "H3": -0.44, "Cl4": -0.51}, "work_function_eV": {"clean": 5.21, "with_it": 5.05}, "d_band_centre_of_the_bonded_atoms_when_clean_eV": -1.39, "moment_of_the_cell_μB": {"clean": 106.89, "with_it": 106.1}, "largest_move_of_a_slab_atom_Å": 0.07, "wavenumbers_cm-1": "110i 73 174 256 279 403 551 697 831 1282 1825 2489", "structure_Å": "B1 0.00 0.00 1.58; H2 -0.64 0.59 2.42; H3 -0.10 -1.30 1.70; Cl4 2.00 0.24 2.12; Co(s) -0.07 -1.27 0.03; Co(s) -1.26 0.95 0.05; Co(s) 1.21 0.95 0.04; Co(s) 2.47 -1.23 0.04"}}, "notes": ["No barrier was sought between the gas and its adsorbed state."], "run_times": ["a search for a fragment's poses with the learned potential PET-MAD (68 atoms): 173 s on 16 vCPUs (Intel Xeon).", "a search for a step's saddles with the learned potential PET-MAD (68 atoms): 563 s on 16 vCPUs (Intel Xeon).", "rev-vdW-DF2 search for a saddle and its ends in our DFT code, with the learned potential PET-MAD choosing the steps, 2 runs (68 atoms): 959 to 1,379 s each on 16 vCPUs (Intel Xeon).", "rev-vdW-DF2 relaxation of a slab in our DFT code (64 atoms): 82 s on 16 vCPUs (Intel Xeon).", "rev-vdW-DF2 single point on a slab in our DFT code, with a search for lower electronic states, 3 runs (64 to 68 atoms): 138 to 477 s each on 16 vCPUs (Intel Xeon).", "r²SCAN+rVV10 single point on a slab in our DFT code, with a search for lower electronic states, 2 runs (64 to 68 atoms): 241 to 406 s each on 16 vCPUs (AMD EPYC, Intel Xeon).", "optB88-vdW single point on a slab in our DFT code, with a search for lower electronic states, 2 runs (64 to 68 atoms): 277 to 528 s each on 16 vCPUs (Intel Xeon).", "RPBE single point on a slab in our DFT code, with a search for lower electronic states, 2 runs (64 to 68 atoms): 124 to 254 s each on 16 vCPUs (AMD EPYC, Intel Xeon).", "searches for saddles and their ends with a learned potential, and not DFT (68 atoms): 22 s on one shared H100.", "rev-vdW-DF2 force constants of an adsorbate by finite differences in our DFT code (68 atoms): 594 s on 16 vCPUs (Intel Xeon)."]}